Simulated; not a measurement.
{"formula": "Ca3Ga2O6", "space_group": "I4/mmm", "property": "elastic stiffness", "method": {"name": "r²SCAN, from the stresses under strains of about 1% with the atoms relaxed, at 0 K", "program": "dft", "known_error": "In our tests of r²SCAN on semiconductors and insulators without moments, the bulk modulus was typically 6% from the measured one (167 crystals), and the shear modulus 4%, mostly too high (57)."}, "notes": ["The constants are the independent ones, in Voigt's notation, with x along a and y in the plane of a and b.", "The first three moduli are a polycrystal's, as Hill's means of Reuss's and Voigt's bounds, and they give the sound speeds and the Debye temperature. The hydrostatic bulk modulus is a single crystal's, in the limit of zero pressure. The minimum conductivity is Cahill's estimate of what vibrations alone would carry in the same solid fully disordered, at high temperature, and isn't the crystal's.", "An elastically stable crystal can still have unstable vibrations.", "The remaining notes are on the crystal's structure and ground state.", "The gap in r²SCAN is typically 20 to 30% too narrow, by our tests."], "caution": "Some of these results are doubtful; see the notes after them.", "structure": {"cell": {"a": 3.766, "c": 18.958}, "sites": [["Ca", "2a", 0, 0, 0], ["Ca", "4e", 0, 0, 0.1821], ["Ga", "4e", 0, 0, 0.3977], ["O", "4e", 0, 0, 0.2999], ["O", "8g", 0, 0.5, 0.0818]], "relaxed_in": "r²SCAN", "starting_structure": "a calculated one from the Open Quantum Materials Database"}, "values": {"bulk_modulus_GPa": 140, "shear_modulus_GPa": 52.8, "young_modulus_GPa": 141, "poisson_ratio": 0.33, "elastically_stable": true, "elastic_constants_GPa": {"C11": 198, "C12": 176, "C13": 68.7, "C33": 247, "C44": 61.0, "C66": 121}, "density_g_per_cm3": 4.39, "hydrostatic_bulk_modulus_GPa": 140, "bulk_modulus_bounds_GPa": [140, 141], "shear_modulus_bounds_GPa": [35.0, 70.6], "universal_anisotropy_index": 5.1, "bulk_over_shear_modulus": 2.66, "young_moduli_along_x_y_z_GPa": [41.1, 41.1, 222], "linear_compressibilities_along_x_y_z_per_TPa": [2.15, 2.15, 2.85], "longitudinal_sound_speed_km_per_s": 6.93, "transverse_sound_speed_km_per_s": 3.47, "mean_sound_speed_km_per_s": 3.89, "debye_temperature_K": 503, "minimum_lattice_thermal_conductivity_W_per_m_K": 1.5}, "ground_state": {"method": "r²SCAN", "program": "dft", "energy_above_hull_meV_per_atom": 68, "magnetic_order": "none"}, "notes_on_the_results": {"notes": ["The crystal is so anisotropic that its polycrystal's shear modulus, and what follows from that, is only a rough guide."]}, "run_times": {"this_property": ["r²SCAN relaxation in a fixed cell for the elastic constants, 5 runs (11 atoms, 128 k-points): from 5 s (1 step) to 33 s (5 steps) on 4 vCPUs, summing to 87 s."]}}